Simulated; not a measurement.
{"formula": "RuRhPd2", "space_group": "R3m", "property": "Bader charges", "method": {"name": "r²SCAN, with Bader's analysis of the density", "program": "our DFT code", "known_error": "In our tests on over 100 crystals, our DFT code's and VASP's mean charges of an element differed by 0.01 e in the median, and by about 0.3 e at most, in perchlorates, where our DFT code's match a calculation with all the electrons."}, "notes": ["A Bader charge is not an oxidation state: in a salt it's usually smaller, and in an alloy it also counts how the atoms share the space.", "Our own script averages the atoms' charges, and gives any maximum of the density on a bond between two like atoms of a non-metal or metalloid to those atoms.", "Electrons between the atoms, as in an electride, count as an atom's unless the density has a maximum there."], "values": {"mean_charges_e": {"Ru": 0.18, "Rh": -0.02, "Pd": -0.08}, "mean_basin_volumes_Å3": {"Ru": 13.7, "Rh": 14.0, "Pd": 14.7}}, "structure": {"cell": {"a": 2.736, "c": 26.412}, "sites": [["Ru", "3a", 0, 0, 0], ["Rh", "3a", 0, 0, 0.2559], ["Pd", "3a", 0, 0, 0.4165], ["Pd", "3a", 0, 0, 0.8371]], "relaxed_in": "r²SCAN", "starting_structure": "a calculated one from the Alexandria database"}, "ground_state": {"method": "r²SCAN", "program": "our DFT code", "energy_above_hull_meV_per_atom": 70, "magnetic_order": "none"}, "run_times": {"this_property": ["Our DFT code, r²SCAN single point with Bader charges (4 atoms, 3,456 k-points): 58 s on 4 vCPUs (Intel Xeon)."]}}